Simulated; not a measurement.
{"material": "P6₃/mmc Cr₂AlC(0001) on P-6m2 NbN(10-10)", "family": "joints between two conductors", "design": {"substrate": "NbN P-6m2", "film": "Cr2AlC", "fit": 1}, "method": "One abrupt interface between two stoichiometric slabs in vacuum, at 0 K, with the film strained to the substrate. Indices are on the axes of each space group's standard setting. Each crystal was relaxed beforehand in r²SCAN+rVV10 in VASP. The learned potential PET-MAD ranked its faces and endings, and with D3 chose the arrangement, and but for magnetic metals and some other magnets set the film's thinning and inner displacements and each slab's far face, which DFT holds as they are. r²SCAN+rVV10 in our DFT code (PAW, 480 eV, dipole correction) relaxed up to 6 Å on each side of the interface, and the same atoms of each slab alone, for up to three pairs of endings. The values are those of the pair with the highest work of separation less the cost of its two cuts, which is the potential's less what the bare slabs gain in DFT.", "check_against_measurements": {"summary": "The works were compared with published values for 30 pairs. The 6 pairs of solid elements, whose values rest on estimated surface energies, were 0.27 J/m² off (root mean square), but the 24 of a metal on a carbide, nitride or boride, mostly measured as liquid drops and then raised by 28% (the median by which the solid metals' calculated surface energies exceed their liquids' measured surface tensions), were 1.3 J/m² too high on average, and their differences hardly beat predicting none (1.15 against 1.26 J/m²). The work functions of 41 faces, nearly all of elements, were 0.31 eV off, and 0.11 eV too low on average. Works between other compounds, and the distance, are unchecked. About a fifth of the library was added after this comparison: most of its magnets, ordered alloys and semimetals, every crystal of over 24 atoms, and those with Pr, Nd or a noble gas.", "properties": {"work of separation": {"bar": "missed, with an error in a change of 1.18 J/m², against a bar of 0.45 and 1.44 for predicting no change", "least_change_taken_as_resolved": "1.45 J/m²"}, "contact potential": {"bar": "missed, with an error in a change of 0.41 eV, against a bar of 0.30 and 0.82 for predicting no change", "least_change_taken_as_resolved": "0.45 eV"}}}, "warnings": ["Cr₂AlC is taken to have no magnetic order, and so has no spin here, whether or not r²SCAN would give it a moment.", "Nothing tests how far the two crystals would react in time, or whether this interface could be grown. Other faces, endings or oxygen contents can give very different values."], "substrate": {"formula": "NbN", "space_group": "P-6m2", "lattice_lengths_A": [2.948, 2.948, 2.873], "face": "(10-10)", "cells_in_the_ending": 1, "outer_planes_before_relaxing": "N, Nb at 0.9 Å, N at 2.6 Å", "on_the_relaxed_bare_face": "each element's outermost atom lies at a depth of 0.0 Å for N and 0.6 Å for Nb", "bare_work_function_eV": 5.65}, "film": {"formula": "Cr2AlC", "space_group": "P6_3/mmc", "lattice_lengths_A": [2.824, 2.824, 12.603], "face": "(0001)", "cells_in_the_ending": 1, "outer_planes_before_relaxing": "Cr, C at 1.1 Å, Cr at 2.1 Å", "on_the_relaxed_bare_face": "each element's outermost atom lies at a depth of 0.0 Å for Cr, 1.0 Å for C and 4.1 Å for Al", "note": "The lattice lengths are the unstrained crystal's, and the bare levels the strained film's.", "bare_work_function_eV": 4.7}, "fit": "6 cells of Cr₂AlC(0001) on 5 of NbN(10-10), with [11-20] along [0001], in 42.3 Å² and 98 atoms; the film is strained by +1.7% and +0.4% in the plane and −0.9% along its normal", "values": {"work_of_separation_J_per_m2": 4.25, "shortest_distance_across_A": 1.89, "contact_potential_eV": -0.95}, "standard_errors": {}, "definitions": {"work_of_separation_J_per_m2": "The energy to part the interface into two relaxed slabs, with the film still strained.", "shortest_distance_across_A": "The shortest distance between an atom of the substrate and one of the film.", "contact_potential_eV": "The film's work function less the substrate's, on the bare faces that join."}, "search": ["the learned potential PET-MAD, with D3's dispersion, relaxed 32 placings of 2 pairs of endings, and has a work of separation of 4.30 J/m² for this one", "NbN ends, before relaxing and in one cell of its face, in N, Nb at 0.9 Å, N at 2.6 Å", "Cr₂AlC ends, before relaxing and in one cell of its face, in Cr, C at 1.1 Å, Cr at 2.1 Å"], "other_endings": ["in the same DFT with Cr₂AlC ending in Al, Cr at 2.1 Å, which ranks 1.31 J/m² behind: contact potential −1.14 eV and work of separation 2.87 J/m², with a bare work function of 4.52 eV for Cr₂AlC and Al–N nearest across (its joined cell's furthest atom, of Al, moved 0.29 Å)"], "bonding": "shortest distance across 1.89 Å (Cr–N, the film's atom first); contacts within 1.17 times their covalent radii and 0.7 Å of both atoms' shortest: Cr–N 23.6 per nm² at 1.89–2.34 Å, Cr–Nb 14.2 per nm² at 2.65–2.88 Å", "structure": {"cell_A": [[2.873, 0.0, 0.0], [0.0, 14.74, 0.0], [0.0, 0.0, 38.4]], "symbols": "Nb N Nb N Nb N Nb N Nb N Nb N Nb N Nb N Nb N Nb N Nb N Nb N Nb N Nb N Nb N Nb N Nb N Nb N Nb N Nb N Nb N Nb N Nb N Nb N Nb N Al Cr C Cr Al Cr C Cr Al Cr C Cr Al Cr C Cr Al Cr C Cr Al Cr C Cr Al Cr C Cr Al Cr C Cr Al Cr C Cr Al Cr C Cr Al Cr C Cr Al Cr C Cr", "substrate_atoms": 50, "positions_from_the_learned_potential_A": [[2.87, 2.95, 7.57], [1.43, 1.47, 8.42], [2.87, 1.47, 10.1], [1.43, 14.74, 10.96], [0.0, 2.95, 12.66], [1.44, 1.47, 13.52], [0.0, 1.48, 15.21], [1.44, 14.73, 16.03], [0.0, 14.72, 17.75], [1.44, 1.42, 18.4], [2.87, 5.89, 7.57], [1.43, 4.42, 8.42], [2.87, 4.42, 10.1], [1.43, 2.95, 10.96], [0.0, 5.9, 12.66], [1.44, 4.42, 13.52], [0.0, 4.44, 15.26], [1.44, 2.96, 16.08], [0.0, 2.91, 17.79], [1.44, 4.38, 18.73], [2.87, 8.84, 7.57], [1.43, 7.37, 8.42], [2.87, 7.37, 10.1], [1.43, 5.9, 10.96], [0.0, 8.84, 12.66], [1.44, 7.37, 13.52], [0.0, 7.36, 15.26], [1.44, 5.9, 16.15], [0.0, 5.9, 17.87], [1.44, 7.44, 18.77], [2.87, 11.79, 7.57], [1.43, 10.31, 8.42], [2.87, 10.32, 10.1], [1.43, 8.84, 10.96], [0.0, 11.79, 12.66], [1.44, 10.32, 13.52], [0.0, 10.31, 15.2], [1.44, 8.83, 16.08], [0.0, 8.88, 17.78], [1.44, 10.37, 18.4], [2.87, 14.74, 7.57], [1.43, 13.26, 8.42], [2.87, 13.27, 10.1], [1.43, 11.79, 10.96], [0.0, 14.74, 12.66], [1.44, 13.27, 13.52], [0.0, 13.27, 15.2], [1.44, 11.8, 16.02], [0.0, 11.8, 17.73], [1.44, 13.25, 18.54], [0.0, 0.17, 30.83], [1.44, 0.98, 28.67], [0.0, 1.8, 27.62], [0.01, 0.15, 26.55], [1.44, 0.94, 24.45], [0.01, 0.14, 22.28], [0.0, 1.88, 21.31], [1.44, 1.16, 20.27], [1.44, 12.45, 30.83], [0.01, 13.26, 28.67], [1.44, 14.08, 27.62], [1.44, 12.44, 26.55], [0.0, 13.25, 24.42], [1.44, 12.47, 22.26], [1.44, 14.15, 21.18], [0.01, 13.26, 20.12], [0.0, 9.99, 30.83], [1.44, 10.81, 28.67], [0.0, 11.62, 27.62], [0.01, 9.98, 26.55], [1.44, 10.82, 24.43], [0.01, 9.95, 22.34], [0.0, 11.6, 21.23], [1.44, 10.69, 20.25], [1.44, 7.54, 30.83], [0.01, 8.35, 28.67], [1.44, 9.17, 27.62], [1.44, 7.52, 26.55], [0.0, 8.37, 24.49], [1.44, 7.53, 22.45], [1.44, 9.12, 21.3], [0.01, 8.17, 20.31], [0.0, 5.08, 30.83], [1.44, 5.89, 28.67], [0.0, 6.71, 27.62], [0.01, 5.07, 26.55], [1.44, 5.9, 24.52], [0.01, 5.08, 22.5], [0.0, 6.67, 21.45], [1.44, 5.88, 20.33], [1.44, 2.62, 30.83], [0.01, 3.44, 28.67], [1.44, 4.25, 27.62], [1.44, 2.61, 26.55], [0.0, 3.41, 24.51], [1.44, 2.62, 22.42], [1.44, 4.27, 21.48], [0.01, 3.62, 20.33]], "relaxed_positions_A": [[2.87, 2.95, 7.57], [1.43, 1.47, 8.42], [2.87, 1.47, 10.1], [1.43, 14.74, 10.96], [0.0, 2.95, 12.66], [1.44, 1.47, 13.52], [0.0, 1.48, 15.21], [1.44, 14.73, 16.04], [0.0, 14.74, 17.74], [1.44, 1.42, 18.38], [2.87, 5.89, 7.57], [1.43, 4.42, 8.42], [2.87, 4.42, 10.1], [1.43, 2.95, 10.96], [0.0, 5.9, 12.66], [1.44, 4.42, 13.52], [0.0, 4.43, 15.25], [1.44, 2.96, 16.08], [0.0, 2.92, 17.79], [1.44, 4.4, 18.71], [2.87, 8.84, 7.57], [1.43, 7.37, 8.42], [2.87, 7.37, 10.1], [1.43, 5.9, 10.96], [0.0, 8.84, 12.66], [1.44, 7.37, 13.52], [0.0, 7.36, 15.24], [1.44, 5.9, 16.12], [0.0, 5.9, 17.86], [1.44, 7.43, 18.74], [2.87, 11.79, 7.57], [1.43, 10.31, 8.42], [2.87, 10.32, 10.1], [1.43, 8.84, 10.96], [0.0, 11.79, 12.66], [1.44, 10.32, 13.52], [0.0, 10.32, 15.2], [1.44, 8.83, 16.07], [0.0, 8.87, 17.76], [1.44, 10.36, 18.38], [2.87, 14.74, 7.57], [1.43, 13.26, 8.42], [2.87, 13.27, 10.1], [1.43, 11.79, 10.96], [0.0, 14.74, 12.66], [1.44, 13.27, 13.52], [0.0, 13.27, 15.2], [1.44, 11.8, 16.03], [0.0, 11.78, 17.73], [1.44, 13.26, 18.54], [0.0, 0.17, 30.81], [1.44, 0.98, 28.65], [0.0, 1.8, 27.6], [0.0, 0.16, 26.53], [1.44, 0.93, 24.45], [0.0, 0.15, 22.28], [0.0, 1.87, 21.32], [1.44, 1.15, 20.25], [1.44, 12.45, 30.81], [0.0, 13.27, 28.65], [1.44, 14.08, 27.6], [1.44, 12.44, 26.53], [0.0, 13.25, 24.41], [1.44, 12.46, 22.27], [1.44, 14.14, 21.18], [0.0, 13.25, 20.12], [0.0, 10.0, 30.81], [1.44, 10.81, 28.65], [0.0, 11.63, 27.6], [0.0, 9.98, 26.53], [1.44, 10.81, 24.43], [0.0, 9.95, 22.33], [0.0, 11.58, 21.25], [1.44, 10.72, 20.25], [1.44, 7.54, 30.81], [0.0, 8.35, 28.65], [1.44, 9.17, 27.6], [1.44, 7.53, 26.53], [0.0, 8.37, 24.48], [1.44, 7.51, 22.45], [1.44, 9.12, 21.29], [0.0, 8.17, 20.32], [0.0, 5.08, 30.81], [1.44, 5.9, 28.65], [0.0, 6.71, 27.6], [0.0, 5.07, 26.53], [1.44, 5.89, 24.52], [0.0, 5.08, 22.51], [0.0, 6.66, 21.45], [1.44, 5.88, 20.35], [1.44, 2.63, 30.81], [0.0, 3.44, 28.65], [1.44, 4.26, 27.6], [1.44, 2.61, 26.53], [0.0, 3.4, 24.5], [1.44, 2.62, 22.42], [1.44, 4.27, 21.47], [0.0, 3.58, 20.35]], "largest_force_eV_per_A": 0.079}, "run_times": ["structure search with the learned potential PET-MAD and D3 (98 atoms): 133 s on 16 vCPUs (Intel Xeon).", "r²SCAN+rVV10 relaxation of a slab in our DFT code, 5 runs (48 to 98 atoms): 25 to 382 s each on 16 vCPUs (AMD EPYC, Intel Xeon).", "r²SCAN+rVV10 single point of a slab in our DFT code, 5 runs (48 to 98 atoms): 24 to 191 s each on 16 vCPUs (AMD EPYC, Intel Xeon)."]}